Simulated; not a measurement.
{"formula": "Tb3Cu3Sb4", "space_group": "I-43d", "property": "point defect", "of": {"defect": "Zr on Tb's site"}, "method": {"name": "HSE06 supercell at one k-point, with the atoms held where r²SCAN left them after a search in PBEsol, and corrected for its size", "program": "VASP 6.6.1, with our DFT code for the band gap and the permittivities, and pydefect 0.10.1 for the correction"}, "notes": ["Only the nearest neighbours are listed, so longer bonds may be left out.", "A shallow level's depth isn't the hybrid's own, since the model takes its mass and permittivity from the study in r²SCAN.", "The remaining notes are on the crystal's structure and ground state.", "Tb is calculated as trivalent, with its 4f electrons held in the core, so their moment and levels are left out. Its PAW file is pslibrary's, regenerated with an added f projector that was set by agreement with VASP.", "With spin–orbit coupling a gap in r²SCAN is usually too narrow, so it needn't be nearer the real one than the gap without.", "The ground state's values with spin–orbit coupling are our DFT code's without it, plus the changes that VASP finds in r²SCAN, since our DFT code can't add it with our PAW files that hold 4f electrons in the core."], "caution": "Some of these results are doubtful; see the notes after them.", "values": {"host_band_gap_eV": 0.58, "stable_charges": [1, 0], "further_charges_may_be_stable": true, "transition_levels": [{"charges": "+1/0", "above_valence_band_eV": 0.58, "below_conduction_band_eV": 0.0, "kind": "shallow donor"}]}, "structure": {"cell": {"a": 9.564}, "sites": [["Tb", "12a", 0.375, 0, 0.25], ["Cu", "12b", 0.875, 0, 0.25], ["Sb", "16c", 0.0787, 0.0787, 0.0787]], "relaxed_in": "r²SCAN", "starting_structure": "a calculated one from the Materials Project"}, "ground_state": {"method": "r²SCAN", "program": "our DFT code", "energy_above_hull_meV_per_atom": 0, "magnetic_order_without_4f_moments": "none"}, "notes_on_the_results": {"notes": ["Charges from +1 to −1 were calculated, in a supercell of 60 atoms whose images lie 9.6 Å apart. There, at one mean-value k-point, away from Γ, VASP relaxed ten defect structures with PBEsol, and then, with r²SCAN, the best at each charge that the defect held. A relaxation stops, often at its first step in the second functional, once it is predicted to gain under 4 meV more in the first or 8 meV in the second, and that gain is counted. One that runs out of steps may have up to 50 meV left. The size correction (after Kumagai and Oba) uses a static permittivity of 27, from our DFT code's perturbation theory with r²SCAN. That functional gives this crystal a direct gap of only 0.46 eV, so the permittivity is a rough one, from a coarse k-mesh that avoids the points of high symmetry.", "VASP then ran HSE06 on two of the defect's structures and on the perfect cell, with the atoms held. Those are the states that were stable in r²SCAN or might become so, with any other spin that lay lowest in PBEsol but that neither of the two could hold, and the hybrid hasn't tested any other charge. The valence-band top is the perfect cell's highest level, moved by r²SCAN's step from its k-point to the true top, and the gap of 0.6 eV is HSE06's by our DFT code. These values leave out spin–orbit coupling, which narrows the ground state's gap by 0.10 eV. The 4f electrons of Tb are held in the core, so any band edge, level or trapping that they would bring is left out.", "As the Fermi level rises through the gap, the defect's charge goes from +1 to 0. (+1/0) is shallow: no deeper state of its electron was found, and a hydrogen-like model with a calculated band mass of 0.27 free-electron masses binds it by under 0.01 eV. No negative state was found to be stable in the gap.", "Counting from the valence-band top, the study from r²SCAN's energies, in the same gap, has (+1/0) shallow, under 0.01 eV from the conduction-band bottom by a hydrogen-like model.", "At a charge of +1, it has 4 Cu at 2.85 to 2.88 Å and 8 Sb at 3.23 to 3.33 Å, where Tb had 4 Cu at 2.93 Å and 8 Sb at 3.26 to 3.36 Å.", "Where Zr has a partly filled d or f shell, its levels are less sure, since its structures and spins come from semilocal functionals, and a hybrid too can misplace such a shell. At a charge of −1 the extra electrons spread widely from each of the search's usual starting structures that settled in PBEsol, whose conduction band lies too low. So four distorted starting structures were relaxed again at a k-point where that band lies 0.40 eV higher. None gave a settled structure with those electrons localised in the gap. A DX centre isn't ruled out.", "The remaining notes are on the crystal's structure and ground state.", "The ground state's band edges weren't searched for again with spin–orbit coupling, so its gap with that may be too wide.", "Without spin–orbit coupling, a narrow gap in r²SCAN of a compound of Sb, Te, Hg or Tl can be too wide as well as too narrow."], "on_the_method": {"known_error": "Twenty donors' levels were 0.13 eV from measured ones on average, but the eight deeper than 0.1 eV were 0.3 off and the worst 1.2."}}, "run_times": {"this_property": ["Our DFT code, r²SCAN single point (20 atoms, 3×3×3 k-mesh): 27 s on 4 vCPUs (Intel Xeon).", "Our DFT code, HSE06 single point with band energies (20 atoms, 32 k-points, bands at 1 k-point): 5.8 min on 16 vCPUs (Intel Xeon).", "Our DFT code, r²SCAN single point with band energies (20 atoms, 4×4×4 k-mesh, bands at 4 k-points): 62 s on 4 vCPUs (Intel Xeon).", "Our DFT code, r²SCAN DFPT permittivity and Born charges with their ground state (20 atoms, 3×3×3 k-mesh): 4.4 min on 16 vCPUs (AMD EPYC).", "Our DFT code, r²SCAN DFPT Γ-point phonons with their ground state (20 atoms, 3×3×3 k-mesh): 13 min on 16 vCPUs (AMD EPYC).", "pydefect, finite-size charge corrections, 10 runs: 2 s each on 4 vCPUs, summing to 20 s.", "Its runs, timed or not, include those on the perfect crystal, and the semilocal search for the defect's structures."]}}